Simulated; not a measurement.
{"formula": "Rb2NpPuO6", "space_group": "Fm-3m", "property": "magnetic ground state among collinear orders", "method": {"name": "r²SCAN+U (U = 1 eV on Np and 1 eV on Pu)", "program": "dft", "known_error": "Our tests don't give its error for the magnetic order of a compound of Np or Pu, and it can choose the wrong order, or give one to a crystal that really has none."}, "notes": ["The moments are spins alone, and a site's is that within a sphere whose radius is about 0.4 of its atom's shortest bond.", "The values with spin–orbit coupling rest on a further run, with no atom moved and the spins started along c. All the others leave it out. A small change in an actinide's spin doesn't show that the coupling matters little.", "The moments on neptunium and plutonium are the spins alone, without the orbital moment, which opposes the spin and is usually as large or larger. The real moments on neptunium and plutonium, and their order, may be quite different, or they may vanish.", "With spin–orbit coupling a gap in r²SCAN+U is usually too narrow, so it needn't be nearer the real one than the gap without."], "caution": "Some of these results are doubtful; see the notes after them.", "values": {"magnetic_order": "antiferromagnetic", "kind_of_order_is_decided_in_this_method": false, "net_moment_μB_per_formula_unit": 0.0, "site_moments_μB": {"Np": [1.1, -1.1], "Pu": [3.53, -3.53], "O": [0.06, -0.06, 0.03, -0.03]}, "with_spin_orbit": {"sizes_of_spin_moments_μB": {"Np": 1.03, "Pu": 3.34}}, "without_it_on_the_same_k_points": {"sizes_of_spin_moments_μB": {"Np": 1.1, "Pu": 3.53}}, "list_of_orders": [{"order": "parallel spins", "energy_meV_per_magnetic_atom": 0}, {"order": "the ground state's order (spins opposed in 1/3 of the Np–Pu pairs at 4.32 Å and 2/3 of the Np–Np pairs at 6.10 Å)", "energy_meV_per_magnetic_atom": 0.0}, {"order": "spins opposed in 1/6 of the Np–Pu pairs at 4.32 Å and 1/3 of the Np–Np pairs at 6.10 Å", "energy_meV_per_magnetic_atom": 0.6}, {"order": "Np opposed to Pu (spins opposed in all of the Np–Pu pairs at 4.32 Å and none of the Np–Np pairs at 6.10 Å)", "energy_meV_per_magnetic_atom": 3.1}]}, "structure": {"cell": {"a": 8.64}, "sites": [["Rb", "8c", 0.25, 0.25, 0.25], ["Np", "4a", 0, 0, 0], ["Pu", "4b", 0.5, 0.5, 0.5], ["O", "24e", 0.2408, 0, 0]], "relaxed_in": "r²SCAN+U (U = 1 eV on Np and 1 eV on Pu)", "starting_structure": "a calculated one from the Alexandria database"}, "ground_state": {"method": "r²SCAN+U", "program": "dft", "energy_above_hull_meV_per_atom": 64}, "notes_on_the_results": {"notes": ["By their coarse meshes of k-points, the list's energies can be several meV off.", "The magnetic order is undecided, since the lowest states are too close to rank with confidence. One of them has a net moment of 5.0 μB per formula unit, and the values are for another. Spins are opposed in 1/3 of the Np–Pu pairs at 4.32 Å and in 2/3 of the Np–Np pairs at 6.11 Å. The spins form alternating (100) layers, 4.3 Å apart. The pairs that O bridges at over 140° are Np–O–Pu at 4.32 Å (180°), 1/3 opposed.", "This is the lowest state found from eight collinear starts. The list's distances and energies, per Np or Pu atom, are from rougher runs with fewer k-points, on the structure relaxed from parallel spins. With the two compared states relaxed and with the full k-points, this state lies 0.3 meV per Np or Pu atom below parallel spins. The gap depends on the order: in r²SCAN+U and on the same k-points, another state, with a net moment of 5.0 μB per formula unit, has a gap that is 0.15 eV narrower. In the rougher runs, an opposed order at +1.4 meV per Np or Pu atom has a gap in r²SCAN+U that is 0.22 eV wider than parallel spins'. The list leaves out further states, from +1.4 up.", "An order of the f orbitals strains the crystal by up to 0.5% and shifts atoms by up to 0.02 Å, which is averaged out in the structure that is given.", "The electrons with a U may settle in several states, and this is the lowest that a search found in this cell. The orbitals with a U have less symmetry than the starting structure, and the atoms were free to follow. A run that starts from free atoms' orbitals, with high parallel spins, ends instead in another insulating state. That lies 21 meV per atom above the lowest state that a search of the orbitals finds, with both on a starting guess that a learned potential had relaxed and DFT hadn't."]}}